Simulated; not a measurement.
{"formula": "SrCa2Te3", "space_group": "P-3m1", "property": "relaxed structure and formation energy", "method": {"name": "r²SCAN+rVV10", "program": "dft"}, "notes": ["A learned potential took the relaxation's first steps, and DFT finished it. No distortion of lower symmetry was looked for, except any that an order of spins or orbitals brings, so the crystal may be unstable against one.", "The values with spin–orbit coupling rest on a further run, with no atom moved. All the others leave it out.", "The hull is built from a list of measured and predicted phases of these elements, in the same method. Most of those were relaxed by a learned potential and then loosely by DFT, which in a few left the potential's cell as it was.", "A label such as Te1 counts that element's sites, in the structure's order.", "The formation energy is relative to fcc Sr (ferromagnetic in r²SCAN+rVV10, unlike the real metal; the moments lower that metal by about 8 meV per Sr atom), fcc Ca and trigonal Te.", "The gap in r²SCAN+rVV10 is typically 20 to 30% too narrow, by our tests.", "With spin–orbit coupling a gap in r²SCAN+rVV10 is usually too narrow, so it needn't be nearer the real one than the gap without."], "values": {"formation_energy_eV_per_atom": -1.959, "energy_above_hull_meV_per_atom": 6, "cohesive_energy_eV_per_atom": 4.27, "band_gap_eV": 1.92, "gap_is_direct": false, "least_direct_gap_eV": 2.89, "density_g_per_cm3": 4.53, "volume_Å3_per_atom": 33.61, "magnetic_order": "none", "formation_energy_with_spin_orbit_eV_per_atom": -1.949, "band_gap_with_spin_orbit_eV": 1.65, "least_direct_gap_with_spin_orbit_eV": 2.69, "dimensions_of_bonding": 3, "is_polar": false, "nearest_neighbours_Å": {"Ca–Te": 3.19, "Sr–Te": 3.3}, "neighbours": {"Sr": "6 Te at 3.30 Å [SrTe₆ octahedron]", "Ca": "6 Te at 3.19 Å [CaTe₆ octahedron]", "Te1": "6 Ca at 3.19 Å", "Te2": "3 Ca at 3.19 Å and 3 Sr at 3.30 Å"}, "lowest_mixture_of_other_formulas": [{"formula": "CaTe", "space_group": "Fm-3m", "share_of_atoms": 0.667, "formation_energy_eV_per_atom": -1.927, "structure_is_from": "the Materials Project"}, {"formula": "SrTe", "space_group": "Fm-3m", "share_of_atoms": 0.333, "formation_energy_eV_per_atom": -2.04, "structure_is_from": "the Materials Project"}], "energy_above_that_mixture_meV_per_atom": 6}, "structure": {"cell": {"a": 4.564, "c": 11.18}, "sites": [["Sr", "1a", 0, 0, 0], ["Ca", "2d", "1/3", "2/3", 0.3384], ["Te", "1b", 0, 0, 0.5], ["Te", "2d", "1/3", "2/3", 0.8222]], "relaxed_in": "r²SCAN+rVV10", "before_relaxation": {"source": "a calculated one from the Open Quantum Materials Database", "space_group": "P-3m1", "cell": {"a": 4.595, "c": 11.262}, "sites": [["Sr", "1a", 0, 0, 0], ["Ca", "2d", "1/3", "2/3", 0.3384], ["Te", "1b", 0, 0, 0.5], ["Te", "2d", "1/3", "2/3", 0.8221]]}}, "notes_on_the_results": {"notes": ["Through its 6 Te, Sr shares edges with 6 Sr and 6 Ca, and corners with 6 Ca. Through its 6 Te, Ca shares edges with 3 Sr and 9 Ca, and corners with 3 Sr and 3 Ca (Ca–Te–Ca 180°).", "Another structure of this formula, one from Alexandria in space group Immm, lies 5 meV per atom above the crystal, which counts as a tie, and has nearly the same volume.", "No moments survive from a start with parallel spins.", "The band gap is indirect, from Γ to M. The least direct gap lies at M."], "on_the_method": {"known_error": "On compounds with a large volume per atom in our tests, it missed measured formation enthalpies by 0.06 eV per atom and volumes by 1.7% on average. Its competing phases and elements may have used any of our builds. Put on one zero, their energies agreed within 0.13 meV per atom in nine of ten, but about one magnetic run in fifty ended in another state."}}, "run_times": {"relaxation_and_ground_state": ["The learned potential PET-MAD, first guess at the structure, which DFT may not use (6 atoms): 18 s on 4 vCPUs (AMD EPYC).", "r²SCAN+rVV10 single point, 3 runs (6 atoms): from 6 s (36 k-points) to 10 s (243 k-points) on 4 vCPUs (AMD EPYC), summing to 25 s.", "r²SCAN+rVV10 relaxation (6 atoms, 50 k-points, 5 steps): 12 s on 4 vCPUs (AMD EPYC).", "r²SCAN+rVV10 single point with band energies, 2 runs (6 atoms, 50 k-points): 9 s (bands at 20 k-points) and 14 s (bands at 52 k-points) on 4 vCPUs (AMD EPYC).", "r²SCAN+rVV10+SOC single point with band energies (6 atoms, 36 k-points, bands at 9 k-points): 13 s on 4 vCPUs (AMD EPYC).", "r²SCAN+rVV10+SOC single point with band energies (6 atoms, 36 k-points, with a search for the band edges over many further k-points): 8 s on 16 vCPUs (AMD EPYC).", "Together these used 8.2 vCPU-minutes."]}}